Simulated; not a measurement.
{"property": "capture of carriers at a defect's level", "host": "α-quartz SiO₂", "formula": "SiO2", "space_group": "P3_221", "defect": "Cu on a site of Si", "symbol": "Cu_Si", "level": "(-1/-2)", "series": ["Capture at the levels of Cu_Si in α-quartz SiO₂", "Capture at the (-1/-2) level of Cu_Si in α-quartz SiO₂, alone and with a neighbouring defect", "Capture at the (-1/-2) level of defects on a site of Si in α-quartz SiO₂", "Capture at the (-1/-2) level of Cu on a cation's site, in several hosts"], "method": "Every value is calculated by DFT, and not measured, in our plane-wave PAW DFT code. Each is under its method's name: the screened hybrid HSE06; DD-r²SCAN, which is r²SCAN with a share of 1/ε∞ = 0.417 of unscreened exact exchange; the middle-range hybrid HISS; or plain r²SCAN, whose gap is too narrow. The cell has 144 sites, on r²SCAN's lattice, with one mean-value k-point and smooth cutoffs centred on 510 eV (HSE06 and HISS) and 540 eV (DD-r²SCAN and r²SCAN). Each charge's start came from a search of many sites, shapes and spins in r²SCAN and HSE06. HSE06 relaxed those starts. To find two states that a downhill path joins, one charge's structure is then given the other charge and relaxed. Each method relaxed both states at those spins, and followed each along the line through the minima, with closed shells kept unpolarised. Lower electronic states were searched for at both minima's structures, and not at the other points. The points take a looser SCF tolerance than the default, which moved a test's energy by under 0.2 meV. Where the carrier leaves its orbital on the defect, the difference of the two curves is extended as a straight line. Levels have Kumagai and Oba's correction (Phys. Rev. B 89, 195205), and count from that method's own band edges. The ions beyond the cell are added, as a second vibration that a point charge displaces, to the relaxation energies, Huang–Rhys factors, light, barriers and cross-sections. Cross-sections follow Alkauskas, Yan and Van de Walle (Phys. Rev. B 90, 075202), on each method's anharmonic curves. All take HSE06's electron–phonon coupling with the bands within 26 meV of the edge, uncorrected for the cell's charge, and a point charge's Sommerfeld factor at HSE06's harmonic mean mass. That analysis is by our own code. There is no spin–orbit coupling, dispersion term, vibrational entropy or narrowing of the gap by vibrations.", "lab_check": {"result": "This kind missed most of the marks that were set before it was compared with measurements. Only its levels passed. The figures are HSE06's, mostly for Si, Ge and GaN, and no gate oxide or silicon nitride was checked.", "levels": "Passed in HSE06 and DD-r²SCAN, and missed in the other two. 55 of 57 were found, and missed by 0.13 eV on average (10% of the gap), and by up to 0.67. DD-r²SCAN's missed by 0.13, HISS's by 0.18 and r²SCAN's by 0.28. Differences within a host missed by 0.14 eV, which is 90% of their mean size, though those over 0.2 eV had the right sign in 93% of pairs. The only three in oxides (Ga₂O₃ and ZnO) were all about 0.4 eV too shallow (34 to 71% of their depth). HSE06's gaps of GaN and AlN are 8% too narrow, and the other hybrids' 5 to 16% too wide. Oxides' gaps may be further off.", "relaxation_energies": "Missed. 20 were too large by 0.17 eV on average (53% of the measured mean), as an offset and not a factor, and the other hybrids' were larger still. In GaN about 0.07 eV of that comes from how the measured ones are defined. Changes within a host were good to 28%, and those over 0.1 eV had the right sign in 96% of pairs. Ten phonon energies were 37% too low, largely as they leave out the ions beyond the cell.", "light": "Missed. All 16 energies were too low, by 0.45 eV on average (17%; DD-r²SCAN's missed by 12% and HISS's by 11%) and by up to 1.3 in ZnO, though changes over 0.2 eV within a host all had the right sign. Ten widths in GaN were within 11% on average, but their order was unreliable.", "cross_sections": "Missed badly. 30 of 44 got a value. The 16 that release under three times their relaxation energy were off by a median factor of 10, and by up to 10⁵. The other 14 were off by a median factor of about 6,000, and by up to 10¹⁰ or more, nearly all too low, as were all 7 at attractive centres.", "barriers": "Missed. The cross-sections' own had a value for only 11, which missed by 0.02 eV on average, or as much as their size. Of the 16 classical barriers on the curves, 8 were under 0.1 eV, and the rest were 0.12 to 2.3 eV. So a high barrier or a small cross-section here doesn't show that the real capture is slow."}, "known_error": "A random sample, of 69 levels of 25 defects, was repeated in HSE06 in a cell about twice as large, at one k-point. In gaps over 2 eV the levels moved by 0.3% of the gap on average, the relaxation energies by 1.5% of their mean and the barriers by 5% of theirs. In narrower gaps those were 1.3%, 7% and 27%, the last mostly in a few cases. Cross-sections typically moved under twofold, but at worst by over 10⁵ (in Ge). By the later, fuller set of those repeats, about one in nine distances between the minima, and one in seven Huang–Rhys factors, moved by 10% or more. Searching 26 crossings in all coordinates changed their barriers by about 20% of their mean, and lowered 5 by over 0.1 eV. In a small cell, VASP's HSE06 repeated 172 sums of the two relaxation energies to 0.3% of their mean in the wider gaps, and to 0.5% in the narrower. In one more it ended in another electronic state, and was 55% higher. A barrier that rests on an extended curve is rough. Searching 47 defects again, with three times the random moves, found a state that was over 0.1 eV lower at 5 of their 154 stable charges (3%), all in oxides.", "definitions": "Q is the mass-weighted distance along the straight line from the higher charge's minimum (x = 0) to the lower's (x = 1). A charge's relaxation energy is its energy at the other's structure above its own minimum. Its phonon energy is from the cell's curvature along Q about that minimum, and its Huang–Rhys factor counts the phonons in its relaxation. A barrier on the curves is the least classical energy at which the two states meet, with the carrier at its band's edge. Tunnelling or a crossing off the line can make a real activation energy far lower, and a repulsive centre's field adds to it. Marcus's is (released − λ)²/4λ, for the mean relaxation energy λ, where the two are within twofold. A capture is inverted if it releases more than the final charge's relaxation energy. Light's energies are vertical ones, between the level and that band's edge. They're given where they lie in the gap and both charges keep the carrier on the defect, and don't show that it glows. A width is at half height, for a Gaussian. It takes one vibration along the line for all those in the cell, and so is narrower than they would give wherever soft and stiff ones both take part. A cross-section is for direct capture by many phonons alone, into one final structure, and is the coefficient over √(3kT/m), with the density-of-states mass. It leaves out capture through excited or hydrogen-like states, other vibrations, Auger capture and light, so a real one can be far larger. The carrier is taken to be in its band, though many oxides trap holes by themselves. A host's atom between the sites, with an empty site beside it, has sometimes just swung aside by about 1 Å, with its bonds whole. A small v is a vacancy.", "notes_with_values_in_HSE06_unless_they_name_another_method": ["Some of these results are doubtful; see the notes after them."], "band_gap_eV": {"HSE06": 7.82, "DD-r²SCAN": 10.58, "HISS": 8.97, "r²SCAN": 6.61}, "level_above_valence_band_eV": {"HSE06": 4.37, "DD-r²SCAN": 5.81, "HISS": 4.76, "r²SCAN": 4.05}, "distance_between_the_minima_u½Å": {"HSE06": 2.43, "DD-r²SCAN": 2.51, "HISS": 2.5, "r²SCAN": 2.46}, "longest_move_of_an_atom_Å": {"HSE06": 0.25, "DD-r²SCAN": 0.24, "HISS": 0.25, "r²SCAN": 0.23}, "part_of_each_relaxation_energy_from_ions_beyond_the_cell_eV": 0.33, "states": [{"charge": -1, "net_spin_μB": 2, "structure_in_HSE06": "One Cu lies on a 4-fold site of Si, with 4 O at 1.81 to 1.82 Å.", "relaxation_energy_eV": {"HSE06": 1.04, "DD-r²SCAN": 1.22, "HISS": 1.12, "r²SCAN": 0.95}, "phonon_energy_meV": {"HSE06": 32, "DD-r²SCAN": 36, "HISS": 34, "r²SCAN": 30}, "Huang_Rhys_factor": {"HSE06": 24.0, "DD-r²SCAN": 28.0, "HISS": 26.0, "r²SCAN": 23.0}}, {"charge": -2, "net_spin_μB": 1, "structure_in_HSE06": "One Cu lies on a 4-fold site of Si, with 4 O at 1.87 to 1.93 Å.", "relaxation_energy_eV": {"HSE06": 1.06, "DD-r²SCAN": 1.22, "HISS": 1.15, "r²SCAN": 0.97}, "phonon_energy_meV": {"HSE06": 32, "DD-r²SCAN": 33, "HISS": 33, "r²SCAN": 30}, "Huang_Rhys_factor": {"HSE06": 26.0, "DD-r²SCAN": 29.0, "HISS": 28.0, "r²SCAN": 24.0}}], "electron_capture": {"reaction": "Cu_Si(-1) + e⁻ → Cu_Si(-2)", "centre": "repulsive", "energy_released_eV": {"HSE06": 3.45, "DD-r²SCAN": 4.77, "HISS": 4.21, "r²SCAN": 2.56}, "barrier_rests_on_an_extended_curve_in": "HSE06, DD-r²SCAN, HISS and r²SCAN", "barrier_on_the_curves_eV": {"DD-r²SCAN": "over 2.5"}, "Marcus's_barrier_eV": {"HSE06": 1.38, "DD-r²SCAN": "over 2.5", "HISS": 2.08, "r²SCAN": 0.66}, "emitted_light_eV": {"HSE06": 2.39, "DD-r²SCAN": 3.55, "HISS": 3.06, "r²SCAN": 1.59}, "its_width_at_0_K_eV": {"HSE06": 0.6, "DD-r²SCAN": 0.63, "HISS": 0.62, "r²SCAN": 0.58}, "absorbed_light_that_frees_the_carrier_eV": {"HSE06": 4.49, "DD-r²SCAN": 5.99, "HISS": 5.33, "r²SCAN": 3.51}, "doubts_on_the_cross_section": "In HSE06 the capture releases over three times its relaxation energy, where one vibration gives far too little, and other routes usually take over. The coupling along the line is very weak, as it is where symmetry forbids it, so other vibrations, or a band just past the edge, may carry the capture. A point charge overstates the repulsion of so heavy or weakly screened a carrier.", "direct_multiphonon_cross_section_at_300_K_cm²": {"HSE06": "under 1e-24", "DD-r²SCAN": "under 1e-24", "HISS": "under 1e-24", "r²SCAN": "under 1e-24"}, "in_HSE06": {"coupling_eV_per_u½Å": 0.0004, "coupling_taken_at": "Cu_Si(-2)", "Sommerfeld_factor_at_300_K": 3.5e-05}}, "hole_capture": {"reaction": "Cu_Si(-2) + h⁺ → Cu_Si(-1)", "centre": "attractive", "energy_released_eV": {"HSE06": 4.37, "DD-r²SCAN": 5.81, "HISS": 4.76, "r²SCAN": 4.05}, "barrier_rests_on_an_extended_curve_in": "HSE06, DD-r²SCAN, HISS and r²SCAN", "barrier_on_the_curves_eV": {"HSE06": "over 2.5", "DD-r²SCAN": "over 2.5", "HISS": "over 2.5", "r²SCAN": "over 2.5"}, "Marcus's_barrier_eV": {"HSE06": "over 2.5", "DD-r²SCAN": "over 2.5", "HISS": "over 2.5", "r²SCAN": 2.47}, "emitted_light_eV": {"HSE06": 3.33, "DD-r²SCAN": 4.59, "HISS": 3.64, "r²SCAN": 3.1}, "its_width_at_0_K_eV": {"HSE06": 0.59, "DD-r²SCAN": 0.62, "HISS": 0.6, "r²SCAN": 0.57}, "absorbed_light_that_frees_the_carrier_eV": {"HSE06": 5.43, "DD-r²SCAN": 7.03, "HISS": 5.91, "r²SCAN": 5.02}, "doubts_on_the_cross_section": "In HSE06 the capture releases over three times its relaxation energy, where one vibration gives far too little, and other routes usually take over. An attractive centre often captures much faster through its hydrogen-like states.", "direct_multiphonon_cross_section_at_300_K_cm²": {"HSE06": "under 1e-24", "DD-r²SCAN": "under 1e-24", "HISS": "under 1e-24", "r²SCAN": "under 1e-24"}, "in_HSE06": {"coupling_eV_per_u½Å": 0.019, "coupling_taken_at": "Cu_Si(-1)", "Sommerfeld_factor_at_300_K": 130.0}}, "agreement_between_methods": {"the_level_lies": {"in the gap's upper half": "HSE06, DD-r²SCAN, HISS and r²SCAN"}, "the_lower_barrier_on_the_curves_is": {"the electron's": "HSE06, HISS and r²SCAN", "neither, within 0.05 eV or both too high": "DD-r²SCAN"}, "the_electron's_capture_is": {"inverted": "HSE06, DD-r²SCAN, HISS and r²SCAN"}, "the_hole's_capture_is": {"inverted": "HSE06, DD-r²SCAN, HISS and r²SCAN"}, "range_of_λ_among_the_hybrids_as_percent_of_its_mean": 15}, "atoms_in_HSE06": {"orbital_that_takes_the_carrier": "By Löwdin's projections at x = 0.5 and one k-point, which can make like atoms differ, it has 57% on Cu1 (mostly d), 17% on O4 (mostly p) and 17% on O3 (mostly p), and 0% on the half of the atoms that is furthest from the defect.", "bonds_and_near_distances_that_change_most_Å_from_-1_to_-2": ["O4–Cu1 1.821 → 1.925", "O3–Cu1 1.819 → 1.921", "O2–Cu1 1.810 → 1.872", "O1–Cu1 1.809 → 1.870", "Si1–O4 1.589 → 1.553", "Si2–O3 1.588 → 1.552"], "columns": "atom | place at x = 0, in Å from the defect's middle | move to x = 1, in Å | moments at x = 0 and 1, in μB | Bader charges likewise", "nearest_atoms": ["Cu1 | 0.00 0.00 0.00 | -0.01 0.01 -0.01 | 1.16 0.81 | 1.58 1.33", "O1 | -0.81 1.53 0.52 | 0.00 0.10 -0.06 | 0.15 0.04 | -1.46 -1.55", "O2 | -0.85 -1.51 -0.51 | -0.03 -0.08 0.04 | 0.15 0.04 | -1.46 -1.55", "O3 | 1.11 -0.52 1.35 | -0.14 -0.01 0.20 | 0.22 0.04 | -1.39 -1.56", "O4 | 1.11 0.50 -1.36 | -0.12 0.02 -0.21 | 0.22 0.04 | -1.39 -1.56", "Si1 | 1.59 1.94 -1.82 | -0.04 -0.01 -0.07 | 0.02 0.00 | 3.33 3.32", "Si2 | 1.59 -1.97 1.80 | -0.03 0.03 0.06 | 0.02 0.00 | 3.33 3.32", "O5 | 0.61 2.55 -2.97 | 0.02 0.12 -0.07 | 0.00 0.00 | -1.68 -1.68"]}, "curves_in_HSE06": {"columns": "x | Q in u½Å | the cell's energy in eV above its own minimum, of Cu_Si(-1) | of Cu_Si(-2). Brackets mark a point that the curve leaves out, as one charge's electrons are changing their state there or before it, and a dash one that wasn't obtained.", "points": ["-1.81 | -4.40 | 2.617 | –", "-1.34 | -3.27 | 1.409 | (3.869)", "-0.89 | -2.16 | 0.607 | 2.616", "-0.44 | -1.07 | 0.145 | 1.511", "0.00 | 0.00 | 0.000 | 0.727", "0.25 | 0.61 | 0.046 | 0.407", "0.50 | 1.21 | 0.181 | 0.180", "0.75 | 1.82 | 0.402 | 0.045", "1.00 | 2.43 | 0.706 | 0.000", "1.93 | 4.68 | 2.481 | 0.594", "2.43 | 5.90 | 3.810 | 1.394", "2.97 | 7.20 | (5.408) | 2.595"]}, "host_crystal": {"primitive_cell_Å": ["4.9192 0.0000 0.0000", "-2.4596 4.2602 0.0000", "0.0000 0.0000 5.4160"], "supercell_matrix": [[-2, 1, 0], [-2, -3, 0], [2, 1, 2]], "nearest_image_Å": 13, "means_over_directions_in_r²SCAN": {"optical_permittivity": 2.4, "static_permittivity": 4.5, "mean_longitudinal_optical_phonon_meV": 124}, "masses_of_one_band_and_valley_in_HSE06": {"electron": {"density_of_states": 0.49, "harmonic_mean": 0.49}, "hole": {"density_of_states": 4.2, "harmonic_mean": 3.0}}}, "notes_on_the_results": {"notes_with_values_in_HSE06_unless_they_name_another_method": ["A level that involves a strongly relaxed state can depend on the cell. "]}, "run_times": ["HSE06 relaxation and search for lower electronic states in our DFT code, 3 runs (144 atoms): 30 to 34 s each on one H100.", "HSE06 in our DFT code: both charges' relaxations, the points of both curves, and the searches for lower electronic states (144 atoms): 198 s on one H100.", "HSE06 relaxation of the perfect supercell, and band edges in the primitive cell, in our DFT code (144 atoms): 15 s on one H200.", "HSE06 electron–phonon couplings with the band edges in our DFT code (144 atoms): 145 s on one H100.", "DD-r²SCAN in our DFT code: both charges' relaxations, the points of both curves, and the searches for lower electronic states (144 atoms): 356 s on one H100.", "DD-r²SCAN relaxation of the perfect supercell, and band edges in the primitive cell, in our DFT code (144 atoms): 14 s on one H200.", "HISS in our DFT code: both charges' relaxations, the points of both curves, and the searches for lower electronic states (144 atoms): 254 s on one H100.", "HISS relaxation of the perfect supercell, and band edges in the primitive cell, in our DFT code (144 atoms): 24 s on one H200.", "r²SCAN in our DFT code: both charges' relaxations, the points of both curves, and the searches for lower electronic states (144 atoms): 949 s on 32 vCPUs (Intel Xeon).", "r²SCAN relaxation of the perfect supercell, and band edges in the primitive cell, in our DFT code (144 atoms): 10 s on 32 vCPUs (AMD EPYC)."]}